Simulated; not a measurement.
{"formula": "Y2Fe4RhB4", "space_group": "Fmmm", "property": "Bader charges", "method": {"name": "r²SCAN, with Bader's analysis of the density", "program": "our DFT code", "known_error": "In our tests on over 100 crystals, our DFT code's and VASP's mean charges of an element differed by 0.01 e in the median, and by about 0.3 e at most, in perchlorates, where our DFT code's match a calculation with all the electrons."}, "notes": ["Sites are numbered by element in the order of the structure's list, and are given only where an element's atoms differ by 0.05 e or more.", "A Bader charge is not an oxidation state: in a salt it's usually smaller, and in an alloy it also counts how the atoms share the space.", "Our own script averages the atoms' charges, and gives any maximum of the density on a bond between two like atoms of a non-metal or metalloid to those atoms.", "Electrons between the atoms, as in an electride, count as an atom's unless the density has a maximum there.", "The remaining notes are on the crystal's structure and ground state.", "r²SCAN puts the magnetic metals Cr, Fe and Co too low in energy beside many of their compounds, so one that has been made can seem unstable, most of all where that element is among its competing phases.", "r²SCAN can give a metal moments that are too large, or that the real one lacks, and can choose the wrong order."], "values": {"mean_charges_e": {"Y": 1.72, "Fe": 0.03, "Rh": -0.88, "B": -0.67}, "charges_of_unlike_sites_e": {"Fe1": 0.22, "Fe2": -0.16}, "mean_basin_volumes_Å3": {"Y": 14.2, "Fe": 11.8, "Rh": 18.1, "B": 10.0}}, "structure": {"cell": {"a": 5.036, "b": 9.782, "c": 10.833}, "sites": [["Y", "8i", 0, 0, 0.3503], ["Fe", "8e", 0.25, 0.25, 0], ["Fe", "8f", 0.25, 0.25, 0.25], ["Rh", "4a", 0, 0, 0], ["B", "16m", 0, 0.1613, 0.1376]], "relaxed_in": "r²SCAN", "starting_structure": "a calculated one from the Open Quantum Materials Database"}, "ground_state": {"method": "r²SCAN", "program": "our DFT code", "energy_above_hull_meV_per_atom": 72, "magnetic_order": "ferrimagnetic"}, "run_times": {"this_property": ["Our DFT code, r²SCAN single point with Bader charges (22 atoms, 384 k-points, spin-polarised): 78 s on 16 vCPUs (AMD EPYC)."]}}